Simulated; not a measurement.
{"series": "Ta adatoms on metals' bcc (110) faces", "what_changes": "the substrate's metal", "about": "These values are gathered from the members' own records, and the series may have further members that aren't given here. A pair of members is compared in the methods that have both. The methods disagree on it if two put it in opposite orders, each by more than any stated margin, and it's otherwise too close to tell if one is within that margin. Signs are counted likewise. A percentage is null where the mean size is within the margin. Agreement between methods doesn't show that they're right.", "quantities": [{"quantity": "barrier for hopping, in the easiest direction, in eV", "methods_and_checks": ["Plane-wave PAW in the DFT code. Sites and paths were searched on a learned potential that was corrected to each member's first method, and were converged in every semilocal one, while any hybrid's values are single points. A barrier for hopping is the highest saddle on the lowest route that was found from the adatom's lowest site to a copy of it, less that site's energy. On flat faces, mostly of metals, r²SCAN+rVV10's barriers have a median error of 26% against 87 measurements, which misses our mark of 20%."], "members": [{"member": "V(110)", "note": "Its own record lists a doubt.", "PBEsol": 0.201, "r²SCAN+rVV10": 0.223, "RPBE": 0.214}, {"member": "Fe(110)", "RPBE": 0.253, "r²SCAN+rVV10": 0.271}, {"member": "Nb(110)", "r²SCAN+rVV10": 0.414, "PBEsol": 0.409, "RPBE": 0.378}, {"member": "Mo(110)", "r²SCAN+rVV10": 0.539, "PBEsol": 0.534, "RPBE": 0.512}, {"member": "W(110)", "r²SCAN+rVV10": 0.742, "PBEsol": 0.75, "RPBE": 0.718}], "agreement": {"margin": 0.02, "RPBE against r²SCAN+rVV10": {"on_each_member's_sign": {"agree": 5, "disagree": 0}, "on_each_pair's_order": {"agree": 10, "disagree": 0}, "mean_difference": -0.0228, "mean_absolute_difference_as_percent_of_the_mean_size": 5.2, "mean_absolute_difference_in_changes_between_members_as_percent_of_their_mean_size": 4.8}, "PBEsol against r²SCAN+rVV10": {"on_each_member's_sign": {"agree": 4, "disagree": 0}, "on_each_pair's_order": {"agree": 6, "disagree": 0}, "mean_difference": -0.006, "mean_absolute_difference_as_percent_of_the_mean_size": 2.1, "mean_absolute_difference_in_changes_between_members_as_percent_of_their_mean_size": 5.4}}}, {"quantity": "adsorption energy, in eV", "methods_and_checks": ["Plane-wave PAW in the DFT code. Sites and paths were searched on a learned potential that was corrected to each member's first method, and were converged in every semilocal one, while any hybrid's values are single points. An adsorption energy is from the clean slab and the free atom, and is negative where the atom binds. Against 26 measured adsorption energies of metal atoms, nearly all on metals, r²SCAN+rVV10's median error is 26% (0.53 eV; always guessing the measured median gives 15%), and it binds too strongly in 21. That misses our mark of 10%."], "members": [{"member": "V(110)", "note": "Its own record lists a doubt.", "PBEsol": -7.342, "r²SCAN+rVV10": -6.476, "RPBE": -6.053}, {"member": "Fe(110)", "RPBE": -6.745, "r²SCAN+rVV10": -7.237}, {"member": "Nb(110)", "r²SCAN+rVV10": -6.357, "PBEsol": -6.971, "RPBE": -5.742}, {"member": "Mo(110)", "r²SCAN+rVV10": -7.051, "PBEsol": -7.678, "RPBE": -6.384}, {"member": "W(110)", "r²SCAN+rVV10": -7.47, "PBEsol": -8.028, "RPBE": -6.774}], "agreement": {"margin": 0.02, "all methods": {"on_each_member's_sign": {"agree": 5, "disagree": 0}, "on_each_pair's_order": {"agree": 10, "disagree": 0}}, "RPBE against r²SCAN+rVV10": {"on_each_member's_sign": {"agree": 5, "disagree": 0}, "on_each_pair's_order": {"agree": 10, "disagree": 0}, "mean_difference": 0.579, "mean_absolute_difference_as_percent_of_the_mean_size": 8.4, "mean_absolute_difference_in_changes_between_members_as_percent_of_their_mean_size": 24.1}, "PBEsol against r²SCAN+rVV10": {"on_each_member's_sign": {"agree": 4, "disagree": 0}, "on_each_pair's_order": {"agree": 6, "disagree": 0}, "mean_difference": -0.666, "mean_absolute_difference_as_percent_of_the_mean_size": 9.7, "mean_absolute_difference_in_changes_between_members_as_percent_of_their_mean_size": 23.9}}}]}